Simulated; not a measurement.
{"title": "Diffusion of Ni through TaSi₂, by Ta vacancies", "series": ["Guests in TaSi₂, on the Ta site", "Ni in silicides, on a metal's site"], "method": "Plane-wave PAW DFT in our DFT code, in a neutral periodic cell of the ideal crystal, of fixed size, at 0 K, with no zero-point energy or spin–orbit coupling. The learned potential PET-OMat-S 1.0 proposed starting structures, and gives none of the values. r²SCAN relaxed them with quicker settings: a 2×2×2 k-mesh, a smearing of 0.2 eV, coarser grids, larger cores for a host's late metals, and plane waves that fade out around 390 eV. r²SCAN's energies are single points at those structures, on a 5×5×5 mesh (interpolated from a coarser one) with that cutoff at 510 eV and a search for lower electronic and magnetic states, and are extrapolated from a smearing of 0.1 eV to none. PBEsol, RPBE and optB86b-vdW gave single points on the coarse mesh, with spin only where r²SCAN has moments and with those structures stretched to each one's own lattice, and take r²SCAN's correction for the mesh. Tantalum has 13 valence electrons.", "search": "The potential found 15 forms and tried 63 paths between them. r²SCAN then made 25 relaxations, screened the saddles that could matter by single points, and made 21 climbing-image elastic bands, from bent starts. No saddle's vibrations were calculated. The search allows one vacancy, within 5.9 Å of the guest, and at most one host atom on a wrong site, so it leaves out clusters of vacancies. This is diffusion through the perfect lattice, while in a real film grain boundaries are often much faster.", "definitions": "The migration barrier is the highest saddle of the lowest path found on which the guest can travel without end, over the defect's lowest form. The pair has to travel as a whole, so the vacancy must also get round the guest, or leave it and come back. A binding energy is positive where the two attract. The activation energies are the highest saddle over the lone guest on its site, with and without the cost of making the vacancy, and hold at low temperature while few guests are paired. But where a vacancy costs less than the binding energy, most guests on these sites are paired in equilibrium, so the one with equilibrium vacancies counts from the pair, and equals the migration barrier. Clusters aren't allowed for. A guest that prefers another sort of site has to pay that difference too. A removed host atom goes to a reservoir at either of two limits. Each is where the host meets that pure element (body-centred cubic Ta; diamond-cubic Si) or, if that comes first, where the other element's vacancies cost nothing. Each method has its own limits, which are named as in r²SCAN. These are outer bounds, which ignore antisites, the host's other compounds and any that the guest would form. A relaxation volume is by how much the defect would swell the crystal at a fixed shape (which the bulk modulus also assumes), and directions are on the conventional cell's three axes.", "known_errors": "Against measurements, the main method's activation energies with equilibrium vacancies, taken at a pure element's chemical potential or midway between the two and not at these records' narrower limits, were 51% off on average (2.25 eV, and at worst 101% too high, for Mo in MoSi₂) for 10 cases in TiC, ZrC, NbC, NiAl, MoSi₂, TiSi₂, CoSi₂ and TiN, and 9 were too high. That misses our mark for the values. The other functionals erred alike. The cell's size and the search's limits explain a part. The rest, which wasn't tested, is probably that real samples are off stoichiometry, and diffuse by clusters of defects or along boundaries. So diffusion in a real film may be many decades faster. The barrier wasn't checked apart from the other terms. In tests, a final mesh 1.6 times as dense moved 9 barriers by 0.01 eV on average (0.4% of their size, and 0.03 eV at most), and 21 vacancies' formation energies by 0.03 eV on average (1.4% of their size, and 0.13 eV at most). Cells of twice the size moved 14 barriers by 0.09 eV on average (3.0% of their size, and 0.39 eV at most), and 12 vacancies' formation energies by 0.07 eV on average (2.3% of their size, and 0.29 eV at most). VASP in our DFT code's place moved 7 barriers by 0.01 eV on average (0.3% of their size, and 0.02 eV at most), and 4 vacancies' formation energies by 0.01 eV on average (0.3% of their size, and 0.02 eV at most). The search can miss a lower path or form. Of 53 routes that a test searched again, twice as hard and with other potentials, 4 ended with a saddle or a resting form over 0.1 eV lower, and 2 with one that much higher, by up to 23% of the barrier. Binding energies are less sure in proportion. The denser mesh moved 7 of them by 0.03 eV on average (9% of their size, and 0.06 eV at most), and the larger cells moved 10 by 0.04 eV (10%, and 0.14 eV at most).", "doubts": ["Some of these results are doubtful; see the notes after them."], "host": {"name": "TaSi₂", "structure": "CrSi₂ type", "space_group": "P6_222 (180)", "r²SCAN lattice constants, Å": [4.777, 4.777, 6.556], "r²SCAN bulk modulus, GPa": 196, "supercell": "162 sites, at least 13.11 Å from their images", "formation energy, eV per atom": {"r²SCAN": -0.46, "PBEsol": -0.58, "RPBE": -0.44, "optB86b-vdW": -0.45}, "r²SCAN mean Bader charges, e": {"Ta": 0.94, "Si": -0.47}, "r²SCAN chemical potentials, in eV from the pure elements'": {"Ta-rich": {"Ta": 0.0, "Si": -0.69}, "Si-rich": {"Ta": -1.38, "Si": 0.0}}}, "values": {"migration barrier, eV": {"r²SCAN": 5.23, "PBEsol": 5.17, "RPBE": 4.91, "optB86b-vdW": 4.97}, "vacancy's formation energy, eV": {"against pure Ta": {"r²SCAN": 3.4, "PBEsol": 3.29, "RPBE": 2.99, "optB86b-vdW": 3.09}, "Ta-rich": {"r²SCAN": 3.4, "PBEsol": 3.29, "RPBE": 2.99, "optB86b-vdW": 3.09}, "Si-rich": {"r²SCAN": 2.02, "PBEsol": 1.55, "RPBE": 1.66, "optB86b-vdW": 1.73}}, "activation energy with equilibrium vacancies, eV": {"Ta-rich": {"r²SCAN": 8.53, "PBEsol": 8.4, "RPBE": 7.83, "optB86b-vdW": 7.98}, "Si-rich": {"r²SCAN": 7.15, "PBEsol": 6.65, "RPBE": 6.5, "optB86b-vdW": 6.62}}, "binding energy of the lowest pair, eV": {"r²SCAN": 0.1, "PBEsol": 0.06, "RPBE": 0.07, "optB86b-vdW": 0.08}, "activation energy at a fixed concentration of vacancies, eV": {"r²SCAN": 5.13, "PBEsol": 5.11, "RPBE": 4.84, "optB86b-vdW": 4.89}, "r²SCAN binding energy of a pair 4.78 Å apart, partly with the quicker settings, eV": 0.0, "the path's highest hop that moves the guest": {"in which": "an atom of Si moves 2.34 Å and the guest moves 1.84 Å", "its top over the lowest pair, eV": {"r²SCAN": 3.11, "PBEsol": 3.37, "RPBE": 3.08, "optB86b-vdW": 3.08}}, "directions": "That barrier is for travel along [0 0 1] or any equivalent. A vacancy that goes further than 5.9 Å from the guest wasn't tried, and might open more directions at that barrier.", "migration barrier in all three dimensions (an upper bound), eV": {"r²SCAN": 5.52, "PBEsol": 5.4, "RPBE": 5.15, "optB86b-vdW": 5.24}, "agreement": "r²SCAN, PBEsol, RPBE and optB86b-vdW put the migration barrier from 4.91 to 5.23 eV, a spread of 6% of r²SCAN's value."}, "rates": {"about": "Each is log₁₀ of a rate in s⁻¹, as ν exp(−E/kT) with that functional's energy. ν is 3.6 THz, the frequency in a sine-shaped well of the limiting hop's r²SCAN height, length and mass. That leaves out the entropy and the number of equivalent hops, which can add two or more decades, and an error of 0.1 eV is 0.75 decades at 400 °C.", "one pair's passages over the highest saddle": {"100 °C": {"r²SCAN": -58.1, "PBEsol": -57.3, "RPBE": -53.8, "optB86b-vdW": -54.6}, "400 °C": {"r²SCAN": -26.6, "PBEsol": -26.2, "RPBE": -24.2, "optB86b-vdW": -24.7}, "800 °C": {"r²SCAN": -12.0, "PBEsol": -11.7, "RPBE": -10.5, "optB86b-vdW": -10.8}}}, "the lowest form, in r²SCAN": {"form": "The guest is on a site of Ta, 0.49 Å from its centre. Empty site: Ta (5.0 Å from the guest).", "guest's nearest atoms' distances, Å": {"Si": [2.39, 2.42, 2.44, 2.45, 2.54, 2.59, 2.79, 2.87], "Ta": [2.91, 3.07]}, "guest's Bader charge, e": -0.21, "guest's Bader volume, Å³": 12.3, "guest's moment, μB": 0.0, "relaxation volume, Å³": -7.4, "atoms around the guest (x y z from it, Å)": "Si -0.10 -2.39 -0.07; Si 2.26 -0.86 -0.06; Si -1.27 -0.15 2.07; Si 1.01 -0.15 -2.23; Si 1.02 1.11 2.05; Si -2.45 -0.84 -0.08; Si -1.30 1.17 -2.18; Si 2.25 1.78 -0.10; Ta 1.11 -1.62 2.14; Ta -1.32 -1.59 -2.28; Si -2.58 1.94 -0.23; Si -0.12 3.33 -0.08"}, "the highest saddle, in r²SCAN": {"on a hop in which": "an atom of Ta moves 3.28 Å", "guest's nearest atoms' distances, Å": {"Si": [2.39, 2.41, 2.41, 2.52, 2.54, 2.55, 2.61, 3.0, 3.0], "Ta": [2.83]}, "guest's Bader charge, e": -0.24, "guest's Bader volume, Å³": 12.3, "guest's moment, μB": 0.0, "relaxation volume, Å³": -0.1, "atoms around the guest (x y z from it, Å)": "Si 2.16 -1.01 -0.18; Si 0.99 0.92 1.99; Si -1.48 -0.20 1.89; Si -2.23 1.04 -0.53; Si -0.24 -2.52 -0.20; Si 0.93 -0.31 -2.35; Si 2.04 1.62 -0.21; Ta 0.95 -1.75 2.01; Si -1.24 0.93 -2.57; Si -2.74 -1.21 -0.26; Si -0.40 3.23 -0.21; Ta -1.44 -1.75 -2.43"}, "path": {"about": "Energies here are r²SCAN's with the quicker settings, over form A, which is the lowest with the final ones. These hops can be repeated without end, and each round advances the guest by 4.37 Å along [0 0 1] on average.", "forms": {"A": {"energy, eV": 0.0, "form": "The guest is on a site of Ta, 0.49 Å from its centre. Empty site: Ta (5.0 Å from the guest)."}, "B": {"energy, eV": 0.1, "form": "The guest is on a site of Ta, 0.41 Å from its centre. Empty site: Ta (5.2 Å from the guest)."}, "C": {"energy, eV": 0.02, "form": "The guest is on a site of Ta, 0.32 Å from its centre. Empty site: Ta (3.0 Å from the guest)."}, "D": {"energy, eV": 2.33, "form": "The guest is on a site of Si, 0.42 Å from its centre. Empty or shared sites: Ta (2.2 Å from the guest), Ta (3.0 Å from the guest). An atom of Si (2.3 Å from the guest) lies off the sites, 2.32 Å from an atom of Si."}, "E": {"energy, eV": 1.27, "form": "The guest lies off the sites, 1.55 Å from the nearest. Empty sites: Ta (2.5 Å from the guest), Ta (3.9 Å from the guest)."}, "F": {"energy, eV": 1.85, "form": "The guest is on a site of Si, 0.1 Å from its centre. Empty or shared sites: Ta (2.6 Å from the guest), Ta (2.7 Å from the guest). An atom of Si lies off the sites, 2.27 Å from the guest."}, "G": {"energy, eV": 1.76, "form": "The guest is on a site of Si, 0.69 Å from its centre. Empty or shared sites: Ta (2.1 Å from the guest), Ta (3.2 Å from the guest). An atom of Si lies off the sites, 2.17 Å from the guest."}}, "hops": [{"from": "A", "to": "B", "in which": "an atom of Ta moves 3.29 Å", "top, eV": 5.05}, {"from": "B", "to": "C", "in which": "an atom of Ta moves 3.28 Å", "top, eV": 5.27}, {"from": "C", "to": "C", "in which": "the guest moves 2.69 Å", "top, eV": 1.2}, {"from": "C", "to": "B", "in which": "an atom of Ta moves 3.28 Å", "top, eV": 5.27}, {"from": "B", "to": "A", "in which": "an atom of Ta moves 3.29 Å", "top, eV": 5.05}, {"from": "A", "to": "D", "in which": "the guest moves 2.46 Å and an atom of Si moves 2.08 Å", "top, eV": 2.35}, {"from": "D", "to": "E", "in which": "an atom of Si moves 2.34 Å and the guest moves 1.84 Å", "top, eV": 3.12}, {"from": "E", "to": "F", "in which": "an atom of Si moves 1.74 Å and the guest moves 1.63 Å", "top, eV": 1.88}, {"from": "F", "to": "G", "in which": "an atom of Si moves 0.93 Å", "top, eV": 1.88}, {"from": "G", "to": "A", "in which": "the guest moves 2.46 Å and an atom of Si moves 1.34 Å", "top, eV": 1.89}]}, "notes_on_the_results": {"doubts": ["A host atom's hop limits the path, and atoms can take wrong sites well under its top. Cycles with two host atoms on wrong sites weren't tried, so the barrier is an upper bound."]}, "run_times": ["r²SCAN relaxation of the perfect supercell, in our DFT code (162 atoms): 145 s on 16 vCPUs (AMD EPYC).", "r²SCAN single points at the full cutoff, on the fine mesh with a search for lower electronic states, and on the coarse mesh, in our DFT code, 10 runs (161 to 162 atoms): 464 to 1,180 s each on 32 vCPUs (AMD EPYC, Intel Xeon).", "single points in PBEsol, RPBE, optB86b-vdW, in our DFT code, 4 runs (161 to 162 atoms): 174 to 1,346 s each on 8 vCPUs (AMD EPYC).", "relaxations of a reference crystal or molecule in each functional, in our DFT code, 8 runs (1 to 9 atoms): 5 to 50 s each on 8 vCPUs (AMD EPYC).", "a search for forms and paths with the learned potential PET-OMat-S 1.0, which only proposes structures (161 atoms): 1,811 s on 8 vCPUs (AMD EPYC).", "a stretch of the search for the lowest path, which is many r²SCAN relaxations and elastic bands, in our DFT code, 9 runs (161 atoms): 4 to 3,731 s each on 16 vCPUs (AMD EPYC, Intel Xeon).", "a search for single sites' forms with the learned potential PET-OMat-S 1.0, which only proposes structures, 2 runs (161 to 162 atoms): 168 to 294 s each on 4 vCPUs (AMD EPYC, Intel Xeon).", "r²SCAN relaxations of one site, in our DFT code, 2 runs (161 to 162 atoms): 326 to 478 s each on 8 vCPUs (AMD EPYC)."]}